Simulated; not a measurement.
{"formula": "Co5Al", "space_group": "C2/m", "property": "orbital make-up of the electronic states", "method": {"name": "r²SCAN, with Löwdin's projections of the states", "program": "our DFT code", "known_error": "In our tests on 61 crystals, our DFT code and VASP agreed within 0.05 eV on a centre and 1 point on a share nine times in ten, but another choice of orbitals often changes a share by 10 to 60% of itself, and typically moves a centre by 0.1 eV, or by 0.3 for an early metal's d and 0.7 for a metal's p."}, "notes": ["Our DFT code projects the states on free atoms' orbitals, made orthogonal by Löwdin's method, and our own script averages over energy, so counts and shares are approximate.", "A shell's centre is the mean energy of the middle 80% of its filled states, over all its element's atoms, and its marks are the means around their 10% and 90% points. Its count includes its share of the bonds, so a formally empty shell has one too.", "Energies are from the Fermi level, and states are counted down to −12 eV, or −17 for Al 3p. A shell may have gaps between its marks, so its centre is a mean and needn't be a level. Weight in a distant band can pull a mark far out, and the centre too.", "Densities of states are of both spins, and are converged to about 5%, except beside narrow peaks and in dips. Those at the Fermi level are averaged over about 0.1 eV, so beside a steep edge they take in its tail.", "The rest of the states lies in shells that aren't named, such as most elements' outer s, or in no orbital, as between the atoms. Most metals' empty p shells aren't projected on, so their neighbours' counts and shares take in part of that weight.", "The remaining notes are on the crystal's structure and ground state.", "r²SCAN puts the magnetic metals Cr, Fe and Co too low in energy beside many of their compounds, so one that has been made can seem unstable, most of all where that element is among its competing phases.", "r²SCAN can give a metal moments that are too large, or that the real one lacks, and can choose the wrong order."], "structure": {"cell": {"a": 8.905, "b": 2.841, "c": 5.654, "beta": 108.46}, "sites": [["Co", "2a", 0, 0, 0], ["Co", "4i", 0.3281, 0, 0.6705], ["Co", "4i", 0.3337, 0, 0.1605], ["Al", "2c", 0, 0, 0.5]], "relaxed_in": "r²SCAN", "starting_structure": "a calculated one from the Alexandria database"}, "values": {"filled_shells": {"Co 3d": {"electrons_per_atom": 7.7, "centre_eV": -3.07, "lower_mark_eV": -5.1, "upper_mark_eV": -1.2}, "Al 3p": {"electrons_per_atom": 2.7, "centre_eV": -4.4, "lower_mark_eV": -7.7, "upper_mark_eV": -1.3}}, "states_at_the_fermi_level_per_eV_per_atom": 0.86, "mean_states_per_eV_per_atom_in_ranges_from_the_fermi_level": {"−1.5 to 0 eV": 0.61, "−0.3 to 0 eV": 0.77, "0 to 0.3 eV": 0.9, "0 to 1.5 eV": 1.03}, "shares_at_the_fermi_level_percent": {"Co 3d": 87, "Al 3p": 4, "the rest": 9}, "states_at_the_fermi_level_per_eV_per_atom_of_its_element": {"Co 3d": 0.89, "Al 3p": 0.22}}, "ground_state": {"method": "r²SCAN", "program": "our DFT code", "energy_above_hull_meV_per_atom": 47, "magnetic_order": "ferromagnetic"}, "notes_on_the_results": {"notes": ["Within 1.5 eV of the Fermi level the density of states, per eV and atom and averaged over about 0.1 eV, is highest (1.44) at +0.60 eV. It stays above half of that from −0.23 to +1.33 eV. Within 1.5 eV of the Fermi level it is lowest (0.49) at the upper end of that range.", "The remaining notes are on the crystal's structure and ground state.", "The crystal's relaxation began in space group Cm with 6 atoms in the primitive cell, and ended within 0.03 Å of the higher symmetry of space group C2/m."]}, "run_times": {"this_property": ["Our DFT code, r²SCAN single point with density of states (6 atoms, 1,183 k-points, 6,912-point k-mesh for the density of states, spin-polarised): 77 s on 16 vCPUs (AMD EPYC)."]}}